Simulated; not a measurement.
{"material": "amorphous La₂O₃", "defect": "interstitial N", "method": "These results are calculated by density functional theory, in the hybrid HSE06 unless a key names another functional. The film is modelled by 6 periodic cells, with no surface, which were chosen from 9 for a low energy and a wide gap. First the learned potential PET-MAD-S 1.6 quenched them from the melt at about 400 K/ps, with springs to keep hot anions from pairing. r²SCAN then aged each by keeping whichever of over 100 local disturbances lowered it, and r²SCAN+rVV10 relaxed it to zero stress. Plain r²SCAN then relaxed its atoms once more. Each site is a random hollow of a cell. The film only relaxes about the defect, and isn't melted or annealed with it, so an impurity that was there during growth may be bonded otherwise. The search can move the defect by a bond or more, and to another place at each charge. Our plane-wave PAW DFT code relaxed each charge at fixed volume and spin, first in r²SCAN (500 eV) from distorted starts and from the neighbouring charges' structures, and then in HSE06 (450 eV) from the best of those, at Γ. Spin–orbit coupling and zero-point motion are left out. Charged cells have Kumagai and Oba's correction, and vertical levels that of Gake et al., both in our own code, with the film's dielectric constants from perturbation theory in r²SCAN, at Γ in one to three of its cells.", "known_error": "In our tests, mostly on vacancies, H and main-group guests in oxides and nitrides, a site's thermodynamic level in HSE06 moved by 0.05 eV in VASP at the same structures (root mean square), by 0.2 in a cell four times as large, and by 0.2 with 60% more starts, which moved a mean of six sites by 0.1. Most hardly moved, and a few by 1 eV or more. Those starts moved HSE06's vertical levels by 0.4 eV, and formation energies in both HSE06 and r²SCAN by 0.2, apart from two sites in Si₃N₄. Where we compared them, HSE06's gaps of such cells lay from about 1.5 eV under measured ones (SiO₂ and AlN) to about 1 over (Nb₂O₅), so whether a level near an edge is in a real film's gap isn't settled.", "check_against_measurements": "In HSE06, eleven vertical levels in amorphous oxides were 0.9 eV from measured absorption, photoemission and detrapping energies (root mean square), which misses our bar of 0.6, though an absorption also has the attraction that these leave out. The error in a change was 1.2 eV, against 2.1 for predicting none. HSE06's thermodynamic levels in two silicate glasses failed against redox potentials in melts: under 80% of pairs were in order, and changes were worse than predicting none. A melt compensates each charge and these cells don't, and the errors follow the defect's charge, by about 1 eV for each unit.", "definitions": "A level is the Fermi level at which two relaxed charges are equal in energy, whatever barrier lies between them. A vertical level keeps the atoms of its first charge, and has no attraction between electron and hole. Each method's edges are its own highest filled and lowest empty levels of the same cell with nothing added. They can be tail states, and they and the film's own traps can lie on the miscoordinated atoms that a fast quench leaves. U is the level at which a charge gains an electron less that at which it loses one. It is given only at sites where every carrier is on or beside the defect, so its mean needn't be the difference of the mean levels. A carrier counts as spread if under about half of it lies in a sphere of 15 atoms' volume. So small a cell can't hold a shallow, hydrogen-like state. A state with no unpaired electron is spin-restricted. Each method has its own state of each charge, which is the lowest that it found, except that one with a spread carrier has to be 0.7 eV lower to count, and one with a carrier trapped elsewhere 0.5 eV. Charges that weren't tried can be lower, as the film itself can trap further carriers. A bond is any contact within 0.45 Å of the covalent radii's sum that no third atom bridges at over 80°. Formation energies have the Fermi level at the method's own valence edge, and exchange atoms with N₂ molecules. They leave out what the glass itself gained, where undoing the defect shows a gain. An atom's spin or share is that in its Voronoi cell.", "charges_tried": ["+1", "0", "−1", "−2", "−3"], "site": "2 of 6", "place_angstrom": [4.18, 9.46, 6.74], "the_host_cells_atoms_by_number_of_bonds_in_r2scan": {"La": {"5": 3, "6": 22, "7": 17}, "O": {"3": 2, "4": 45, "5": 16}}, "structure_before_relaxing_made_from_the_r2scan_host": {"lattice_angstrom": [[12.335, 0.01, 0.877], [-0.002, 11.913, -0.196], [0.878, -0.191, 12.396]], "positions_angstrom": {"La1": [11.72, 5.11, 2.46], "La2": [-0.55, 11.29, 6.89], "La3": [0.9, 1.71, 1.1], "La4": [11.91, 8.24, 10.0], "La5": [2.47, 1.95, 6.88], "La6": [9.35, 4.81, 5.57], "La7": [5.28, 7.83, 4.28], "La8": [2.35, 6.82, 10.93], "La9": [1.89, 8.21, 2.51], "La10": [5.73, 7.85, 12.79], "La11": [8.53, 6.84, 8.87], "La12": [2.26, 8.27, 6.53], "La13": [7.99, 1.18, 5.45], "La14": [11.58, 1.24, 11.37], "La15": [8.39, 9.95, 6.96], "La16": [6.01, 4.24, 5.28], "La17": [12.45, 4.73, 8.74], "La18": [10.78, 10.87, 4.15], "La19": [6.68, 4.96, 1.93], "La20": [8.9, 7.6, 3.57], "La21": [12.09, 2.6, 5.4], "La22": [7.6, 1.67, 12.26], "La23": [9.28, 2.29, 2.24], "La24": [8.81, 10.61, 10.52], "La25": [4.78, 1.64, 3.23], "La26": [5.71, 0.94, 9.25], "La27": [4.99, 11.0, 5.89], "La28": [4.18, 5.23, 8.03], "La29": [11.47, 10.15, 0.89], "La30": [1.86, 11.37, 3.78], "La31": [7.36, 10.86, 2.18], "La32": [6.46, 4.61, 10.71], "La33": [4.02, 11.33, 0.02], "La34": [5.31, 8.68, 8.92], "La35": [8.42, 8.11, 0.33], "La36": [2.36, 10.85, 9.66], "La37": [3.16, 4.82, 1.18], "La38": [2.68, 2.66, 10.33], "La39": [10.42, 4.86, 11.69], "La40": [9.26, 2.66, 8.71], "La41": [11.43, 7.8, 6.16], "La42": [2.6, 4.99, 4.57], "O43": [13.7, 0.99, 9.83], "O44": [10.68, 9.62, 11.58], "O45": [9.04, 0.3, 3.48], "O46": [5.75, 0.48, 1.49], "O47": [4.12, 3.51, 6.28], "O48": [9.9, 0.02, 6.37], "O49": [3.83, 12.54, 10.68], "O50": [4.22, 10.81, 8.15], "O51": [10.41, 9.34, 8.23], "O52": [6.82, 8.51, 2.63], "O53": [7.16, 2.91, 3.63], "O54": [9.44, 6.22, 1.58], "O55": [1.07, 9.84, 7.94], "O56": [4.53, 5.93, 11.65], "O57": [6.68, -0.18, 10.95], "O58": [13.6, 3.72, 6.82], "O59": [6.92, 11.98, 7.09], "O60": [12.28, 0.83, 3.84], "O61": [8.77, 4.7, 9.81], "O62": [4.46, 9.42, 14.0], "O63": [2.85, 0.79, 2.04], "O64": [1.49, 7.08, 4.57], "O65": [8.97, 3.46, 13.06], "O66": [13.6, 8.9, 11.7], "O67": [9.36, 6.72, 6.78], "O68": [0.82, 0.82, 5.74], "O69": [2.44, 3.52, 12.39], "O70": [7.61, 9.08, 9.07], "O71": [3.99, 6.8, 2.36], "O72": [4.2, 6.32, 5.82], "O73": [7.81, 3.28, 6.62], "O74": [9.55, 9.46, 2.18], "O75": [2.21, 4.11, 8.59], "O76": [9.97, 7.04, 10.69], "O77": [10.15, 0.45, 9.63], "O78": [0.04, 12.14, -0.8], "O79": [4.74, 3.26, 9.47], "O80": [6.17, 6.3, 8.95], "O81": [8.75, 0.69, 0.34], "O82": [6.63, 6.41, 0.06], "O83": [4.5, 4.07, 3.35], "O84": [7.11, 6.02, 4.21], "O85": [11.06, 3.02, 0.91], "O86": [7.36, 2.37, 10.06], "O87": [0.24, 6.95, 7.19], "O88": [5.2, 3.7, 0.49], "O89": [6.73, 9.67, 0.01], "O90": [1.15, 6.62, 0.94], "O91": [3.41, 9.48, 4.81], "O92": [10.41, 3.51, 3.92], "O93": [3.61, 9.33, -1.38], "O94": [6.29, -0.03, 4.3], "O95": [11.18, 3.22, 10.17], "O96": [3.25, 7.37, 8.6], "O97": [12.62, 5.98, 11.01], "O98": [12.51, -1.95, 6.03], "O99": [9.59, 9.13, 5.15], "O100": [1.11, 3.88, 2.87], "O101": [6.24, 9.04, 6.2], "O102": [10.73, 3.74, 7.1], "O103": [12.7, 9.93, 2.89], "O104": [10.87, 6.38, 4.28], "O105": [3.54, 0.73, 5.07], "N106": [4.18, 9.46, 6.74]}}, "gap_in_hse06_ev": 4.82, "gap_in_r2scan_ev": 3.8, "levels": [{"charges": "+1/0", "above_valence_edge_in_hse06_ev": 1.97, "below_conduction_edge_in_hse06_ev": 2.86, "above_valence_edge_in_r2scan_ev": 1.06}, {"charges": "0/−1", "above_valence_edge_in_hse06_ev": 1.96, "below_conduction_edge_in_hse06_ev": 2.86, "above_valence_edge_in_r2scan_ev": 1.22}, {"charges": "−1/−2", "above_valence_edge_in_hse06_ev": 3.31, "below_conduction_edge_in_hse06_ev": 1.52, "above_valence_edge_in_r2scan_ev": 2.37}, {"charges": "−2/−3", "above_valence_edge_in_hse06_ev": 2.23, "below_conduction_edge_in_hse06_ev": 2.59, "above_valence_edge_in_r2scan_ev": 1.56}, {"charges": "+1/−1", "above_valence_edge_in_hse06_ev": 1.97, "below_conduction_edge_in_hse06_ev": 2.86, "above_valence_edge_in_r2scan_ev": 1.14}, {"charges": "−1/−3", "above_valence_edge_in_hse06_ev": 2.77, "below_conduction_edge_in_hse06_ev": 2.05, "above_valence_edge_in_r2scan_ev": 1.96}], "vertical_levels": [{"from_charge": "0", "to_charge": "+1", "above_valence_edge_in_hse06_ev": 0.29, "below_conduction_edge_in_hse06_ev": 4.53}, {"from_charge": "0", "to_charge": "−1", "above_valence_edge_in_hse06_ev": 3.36, "below_conduction_edge_in_hse06_ev": 1.47}, {"from_charge": "−1", "to_charge": "0", "above_valence_edge_in_hse06_ev": 0.65, "below_conduction_edge_in_hse06_ev": 4.17}, {"from_charge": "−2", "to_charge": "−1", "above_valence_edge_in_hse06_ev": 0.6, "below_conduction_edge_in_hse06_ev": 4.22}, {"from_charge": "−2", "to_charge": "−3", "above_valence_edge_in_hse06_ev": 3.43, "below_conduction_edge_in_hse06_ev": 1.39}, {"from_charge": "−3", "to_charge": "−2", "above_valence_edge_in_hse06_ev": 1.16, "below_conduction_edge_in_hse06_ev": 3.66}], "u_by_charge_in_hse06_ev": {"0": 0.0, "−1": 1.34, "−2": -1.08}, "states_in_hse06": [{"charge": "+1", "unpaired_electrons": 0, "carriers": "on or beside the defect", "lowest_of_the_charges_tried_at_fermi_levels": "below 1.97 eV", "formation_energy_in_hse06_ev": 0.73, "formation_energy_in_r2scan_ev": 1.48, "correction_included_in_hse06_ev": 0.12, "bonds_of_the_added_N": "O at 1.42, O at 1.43, La at 2.54, La at 2.65 Å", "new_bonds_between_anions": ["O50–N106 at 1.43 Å", "O91–N106 at 1.42 Å"], "other_minima": [{"uncorrected_energy_over_this_in_hse06_ev": 0.33, "unpaired_electrons": 2}], "unpaired_electrons_tried_in_either_method": [0, 2], "starts": {"HSE06": 2, "r²SCAN": 24}, "largest_force_ev_per_angstrom": 0.017, "relaxed_positions_of_atoms_that_moved_over_0.15_angstrom": {"La9": [1.73, 8.08, 2.65], "La10": [5.95, 7.77, 12.81], "La16": [5.98, 4.17, 5.15], "La19": [6.92, 4.95, 1.87], "La20": [8.79, 7.67, 3.67], "La25": [4.75, 1.62, 3.08], "La26": [5.86, 1.04, 9.11], "La27": [5.01, 11.0, 5.7], "La33": [4.13, 11.46, -0.25], "La34": [5.22, 8.49, 9.22], "La36": [2.27, 10.95, 9.51], "O43": [13.54, 1.03, 9.91], "O49": [3.94, 12.53, 10.58], "O50": [3.76, 11.98, 7.71], "O51": [10.29, 9.4, 8.37], "O52": [6.74, 8.46, 2.43], "O54": [9.23, 6.2, 1.65], "O59": [6.92, 12.0, 6.92], "O62": [4.23, 9.24, 16.87], "O63": [2.91, 0.57, 1.93], "O64": [1.35, 7.0, 4.58], "O65": [9.14, 3.41, 13.0], "O69": [2.72, 3.36, 12.4], "O70": [7.46, 9.09, 8.98], "O71": [3.89, 7.11, 2.27], "O72": [4.03, 6.43, 5.85], "O85": [11.23, 2.95, 1.08], "O91": [3.86, 9.71, 7.54], "O93": [3.69, 9.29, -1.02], "O94": [6.26, 0.08, 4.15], "O96": [3.21, 7.18, 8.76], "O101": [6.52, 9.18, 5.57], "O103": [12.85, 9.93, 2.86], "N106": [4.45, 10.82, 8.21]}}, {"charge": "0", "unpaired_electrons": 1, "carriers": "on or beside the defect", "formation_energy_in_hse06_ev": 2.69, "formation_energy_in_r2scan_ev": 2.54, "bonds_of_the_added_N": "O at 1.34, La at 2.50, La at 2.56, La at 2.59, La at 3.06 Å", "new_bonds_between_anions": ["O50–N106 at 1.34 Å"], "atoms_with_most_spin": [{"atom": "N106", "spin": 0.67}, {"atom": "O50", "spin": 0.26, "from_the_added_atom_angstrom": 1.3, "bonds": "N at 1.34, La at 2.49, La at 2.60, La at 2.64, La at 2.79 Å"}], "other_minima": [{"uncorrected_energy_over_this_in_hse06_ev": 1.88, "unpaired_electrons": 1, "carriers": "some trapped elsewhere in the film"}], "unpaired_electrons_tried_in_either_method": [1, 3], "starts": {"HSE06": 2, "r²SCAN": 17}, "largest_force_ev_per_angstrom": 0.012, "relaxed_positions_of_atoms_that_moved_over_0.15_angstrom": {"La16": [5.94, 4.12, 5.21], "La19": [6.89, 4.96, 1.9], "La25": [4.72, 1.61, 3.08], "La26": [5.76, 1.1, 9.17], "La27": [5.03, 10.97, 5.66], "La28": [4.24, 5.07, 8.04], "La34": [5.28, 8.49, 9.07], "La36": [2.21, 10.93, 9.67], "La42": [2.51, 5.09, 4.45], "O43": [13.52, 0.99, 9.9], "O47": [4.52, 3.09, 6.68], "O49": [3.85, 12.47, 10.53], "O50": [3.72, 11.63, 7.67], "O52": [6.75, 8.4, 2.52], "O54": [9.29, 6.19, 1.61], "O58": [13.75, 3.72, 6.78], "O72": [4.34, 6.0, 5.76], "O75": [2.26, 3.97, 8.55], "O79": [4.76, 3.33, 9.69], "O83": [4.35, 3.96, 3.42], "O101": [6.47, 9.06, 5.78], "O105": [3.5, 0.7, 4.91], "N106": [4.05, 10.37, 7.98]}}, {"charge": "−1", "unpaired_electrons": 0, "carriers": "on or beside the defect", "lowest_of_the_charges_tried_at_fermi_levels": "above 1.97 eV and below 2.77 eV", "formation_energy_in_hse06_ev": 4.66, "formation_energy_in_r2scan_ev": 3.77, "correction_included_in_hse06_ev": 0.01, "bonds_of_the_added_N": "O at 1.46, La at 2.35, La at 2.47, La at 2.51 Å", "new_bonds_between_anions": ["O50–N106 at 1.46 Å"], "unpaired_electrons_tried_in_either_method": [0, 2], "starts": {"HSE06": 1, "r²SCAN": 27}, "largest_force_ev_per_angstrom": 0.025, "relaxed_positions_of_atoms_that_moved_over_0.15_angstrom": {"O43": [13.55, 1.08, 9.95], "O50": [3.74, 11.93, 7.75], "O101": [6.35, 9.07, 6.01], "N106": [4.31, 10.67, 8.22]}}, {"charge": "−2", "unpaired_electrons": 1, "carriers": "on or beside the defect", "formation_energy_in_hse06_ev": 7.97, "formation_energy_in_r2scan_ev": 6.14, "correction_included_in_hse06_ev": 0.12, "bonds_of_the_added_N": "La at 2.33, La at 2.49, La at 2.49, La at 2.51 Å", "atoms_with_most_spin": [{"atom": "N106", "spin": 0.81}], "other_minima": [{"uncorrected_energy_over_this_in_hse06_ev": 0.38, "unpaired_electrons": 1}], "unpaired_electrons_tried_in_either_method": [1], "starts": {"HSE06": 2, "r²SCAN": 22}, "largest_force_ev_per_angstrom": 0.038, "relaxed_positions_of_atoms_that_moved_over_0.15_angstrom": {"La10": [5.8, 7.83, 12.96], "La12": [2.39, 8.24, 6.64], "La19": [6.9, 4.93, 1.91], "La23": [9.48, 2.16, 2.3], "La28": [4.21, 5.07, 8.0], "La30": [1.97, 11.21, 3.75], "La34": [5.31, 8.37, 9.25], "La36": [2.38, 10.94, 9.36], "La38": [2.75, 2.52, 10.24], "O43": [13.36, 0.85, 9.66], "O45": [8.91, 0.22, 3.53], "O50": [3.84, 12.37, 7.8], "O52": [6.78, 8.41, 2.52], "O60": [11.71, 1.09, 3.46], "O65": [9.12, 3.4, 13.08], "O68": [0.74, 0.78, 5.48], "O69": [2.64, 3.41, 12.25], "O75": [2.22, 3.91, 8.5], "O80": [6.24, 6.16, 8.91], "O93": [3.72, 9.25, -1.15], "O96": [3.25, 7.07, 8.72], "O101": [6.54, 9.18, 5.66], "N106": [3.98, 9.73, 7.9]}}, {"charge": "−3", "unpaired_electrons": 0, "lowest_of_the_charges_tried_at_fermi_levels": "above 2.77 eV", "formation_energy_in_hse06_ev": 10.2, "formation_energy_in_r2scan_ev": 7.7, "correction_included_in_hse06_ev": 0.36, "bonds_of_the_added_N": "La at 2.27, La at 2.35, La at 2.37, La at 2.41 Å", "unpaired_electrons_tried_in_either_method": [0], "starts": {"HSE06": 1, "r²SCAN": 13}, "largest_force_ev_per_angstrom": 0.012, "relaxed_positions_of_atoms_that_moved_over_0.15_angstrom": {"La5": [2.43, 1.88, 6.75], "La10": [5.81, 7.83, 12.93], "La12": [2.45, 8.24, 6.71], "La19": [6.92, 4.96, 1.91], "La20": [8.85, 7.71, 3.69], "La23": [9.49, 2.17, 2.31], "La27": [4.9, 11.0, 6.09], "La28": [4.22, 5.01, 8.0], "La29": [11.55, 10.25, 0.81], "La30": [1.99, 11.18, 3.76], "La31": [7.26, 10.83, 2.3], "La34": [5.25, 8.35, 9.19], "La36": [2.51, 10.91, 9.23], "La38": [2.77, 2.44, 10.22], "O43": [13.32, 0.8, 9.61], "O45": [8.89, 0.22, 3.55], "O49": [3.92, 12.4, 10.71], "O50": [3.84, 12.53, 7.85], "O52": [6.78, 8.4, 2.51], "O58": [13.52, 3.81, 6.71], "O60": [11.66, 1.12, 3.45], "O65": [9.13, 3.42, 13.1], "O68": [0.71, 0.78, 5.45], "O69": [2.68, 3.39, 12.23], "O75": [2.22, 3.84, 8.49], "O79": [4.8, 3.31, 9.6], "O80": [6.26, 6.12, 8.88], "O85": [11.16, 3.17, 1.02], "O86": [7.45, 2.44, 10.17], "O92": [10.3, 3.65, 3.98], "O93": [3.72, 9.28, -1.17], "O96": [3.19, 6.91, 8.75], "O101": [6.6, 9.2, 5.59], "N106": [3.96, 9.64, 7.85]}}]}